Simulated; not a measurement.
{"formula": "SeBr3Cl", "space_group": "Pmn2_1", "property": "spin–orbit splittings at the band edges", "method": {"name": "r²SCAN with spin–orbit coupling", "program": "dft", "known_error": "In our tests on 11 semiconductors with no atom heavier than tellurium, r²SCAN's split-off energies were typically 5% under the measured ones (in Carrier and Wei, arXiv:cond-mat/0403409), while its gaps are usually too narrow, and its spin splittings have had only one test against measurement (Sakano et al., arXiv:1205.3005)."}, "notes": ["The bands, and so the gap, were made self-consistent with spin–orbit coupling, with no atom moved.", "Coordinates of k are in the reciprocal axes of the conventional cell.", "The remaining notes are on the crystal's structure and ground state.", "The gap of a halide in r²SCAN+rVV10 is typically 25 to 35% too narrow, by our tests."], "caution": "The crystal's structure or ground state is in some doubt; see the notes after the results.", "structure": {"cell": {"a": 8.898, "b": 8.281, "c": 4.295}, "sites": [["Se", "2a", 0, 0.1874, 0], ["Br", "2a", 0, 0.8419, 0.1428], ["Br", "4b", 0.222, 0.1923, 0.3173], ["Cl", "2a", 0, 0.4467, 0.8815]], "relaxed_in": "r²SCAN+rVV10", "starting_structure": "a calculated one from the Alexandria database"}, "values": {"r²SCAN_gap_without_the_coupling_eV": 1.7, "r²SCAN_gap_with_the_coupling_eV": 1.61, "valence_top_at": "near k = (0.5, 0.5, 0.48)", "conduction_bottom_at": "zone-boundary point k = (0, 0.5, 0)", "valence_spin_splitting_meV": 14, "valence_spin_splitting_coefficient_α_eV_Å": 0.24, "conduction_spin_splitting_meV": 0, "conduction_spin_splitting_coefficient_α_eV_Å": "under 0.05"}, "ground_state": {"method": "r²SCAN+rVV10", "program": "dft", "energy_above_hull_meV_per_atom": 49, "magnetic_order": "none"}, "notes_on_the_results": {"notes": ["Without the coupling, neither edge is a threefold level that lies clear of the other bands, so no split-off energy is given.", "Spins at the valence edge: the band's two branches lie 14 meV apart. The edge lies 0.030 Å⁻¹ from the zone-boundary point k = (0.5, 0.5, 0.5), where time reversal makes them meet, and 4.4 meV higher than the band there. Near that point they part by 2αk, with a linear coefficient α of 0.24 eV Å along [0 0 1] and next to nothing across it. The two branches carry next to no spin.", "Spins at the conduction edge: the band's two branches lie within 1 meV of each other. Near the zone-boundary point k = (0, 0.5, 0) they have no splitting that is linear in k, or one with a coefficient under 0.05 eV Å. The fit gives about 0.014, which is too small to be resolved here.", "The remaining notes are on the crystal's structure and ground state.", "The crystal's relaxation moved far from the starting structure."]}, "run_times": {"this_property": ["r²SCAN single point, 2 runs (10 atoms): 9 s (32 k-points) and 18 s (126 k-points) on 4 vCPUs (Intel Xeon).", "r²SCAN single point with band energies, 2 runs (10 atoms, 32 k-points): 17 s (bands at 30 k-points) and 26 s (bands at 68 k-points) on 4 vCPUs (Intel Xeon).", "r²SCAN+SOC single point with band energies (10 atoms, 32 k-points, with a search for the band edges over many further k-points): 63 s on 16 vCPUs (Intel Xeon).", "Together these used 21 vCPU-minutes."]}}